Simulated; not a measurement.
{"material": "amorphous Sb₆₀As₈S₃₂", "nominal_atomic_percent": {"As": 8.0, "S": 32.0, "Sb": 60.0}, "how_its_cells_were_made": "A learned potential (a NEP) cooled 6 melts of about 100 atoms (starting temperature 1200 K) at 0.7 K/ps, under 0.3 GPa, and another, PET-MAD, annealed them. VASP, in r²SCAN+rVV10 without spin, then relaxed each glass's atoms and volume at 0 K. The melts were cooled under a load, which was chosen to bring six trial glasses near their measured densities. So fast a quench leaves more disorder than a real glass has, and the composition may really crystallise or unmix.", "cells": 6, "density": {"method": "The volume that VASP's r²SCAN+rVV10 gave after the learned potential's quench.", "known_error": "It was about 4% under the measured density in 32 chalcogenide glasses and films.", "g_per_cm3": 5.11}, "thermal_conductivity": {"method": "Calculated by the harmonic theory of Allen and Feldman, in r²SCAN+rVV10 without spin, by our plane-wave PAW DFT code. That relaxed each cell's atoms again at its volume, to 0.003 eV/Å, and found its force constants by perturbation theory, at 300 eV and Γ. They were interpolated to 4×4×4 wavevectors, with the long-ranged forces of the Born charges. Those forces are left out in cells 1, 3, 4, 5 and 6, and the levels there are smeared by 0.05 eV. A mode's diffusivity sums its couplings to the others by the heat flux, and we gave that sum's delta function a Gaussian's standard deviation of 0.39 to 0.42 meV, which is four spacings of the lower half of the modes. The modes have Bose–Einstein statistics, and the structure is frozen at every temperature. Anharmonicity, the long free paths of sound waves, any electrons' heat and a film's interfaces are left out.", "known_error": "It usually reads low, and it failed its check on changes. For about 35 chalcogenide glasses and films at room temperature, it gave a median of about 0.75 of the measured value, and 0.6 to 1.15 for eight in ten. Most bulk selenides read about 0.7, as did Ge₂Sb₂Te₅, the best-measured film, while one laboratory's films and two Te-rich glasses mostly read high. It followed the changes among bulk Ge–Ga–Se glasses, but among like tellurides it did worse than assuming none. Other temperatures are unchecked, and many such glasses soften or crystallise below 600 K.", "numerical_tests": "In tests on about ten chalcogenide cells, another k-point moved the value at 300 K by up to 4%, and the recommended 500 eV by about 1% at most. Leaving out the Born charges' forces lowered it by 2 to 6%. VASP's force constants, with our own sum, gave 7% more in one cell. Twice the atoms moved GeSe₂'s by −1 ± 3%.", "cautions": ["Some of these results are doubtful; see the notes after them."], "at_300_k_w_per_m_k": 0.169, "its_standard_error_over_the_cells": 0.005, "by_cell_at_300_k_w_per_m_k": {"1": 0.159, "2": 0.174, "3": 0.184, "4": 0.16, "5": 0.18, "6": 0.16}, "thermal_diffusivity_at_300_k_mm2_per_s": 0.125, "by_temperature_w_per_m_k": {"100 K": 0.152, "150 K": 0.162, "200 K": 0.166, "250 K": 0.168, "300 K": 0.169, "400 K": 0.171, "500 K": 0.171, "600 K": 0.172}, "notes_on_the_results": {"cautions": ["In cell 4, some interpolated modes away from Γ are imaginary, and are left out.", "Cell 6: Its response to a field was very uneven, or off by over 10% by the program's estimate, so it was run again without the field."]}}, "minimum_thermal_conductivity": {"method": "Cahill and Pohl's formula, for comparison, with the speeds of sound from Voigt's averages of VASP's r²SCAN+rVV10 elastic constants. For those a learned potential proposed how the ions follow a strain.", "known_error": "It reads high. For about 35 chalcogenides, the value at 300 K was a median 1.3 times the measured one, and 1.1 to 2.1 for eight in ten. Such cells' Young's moduli average about 14% under the measured ones, so the speeds are probably a little low.", "longitudinal_and_transverse_speeds_km_per_s": [2.58, 1.41], "at_300_k_w_per_m_k": 0.31, "at_high_temperature_w_per_m_k": 0.32}, "thermodynamics": {"method": "Our harmonic sums over the same r²SCAN+rVV10 modes of our DFT code, at constant volume.", "known_error": "They weren't checked against measurements. They leave out anharmonicity, expansion, the glass transition and the configurational entropy.", "heat_capacity_j_per_g_k": {"100 K": 0.199, "150 K": 0.234, "200 K": 0.251, "250 K": 0.26, "300 K": 0.266, "400 K": 0.271, "500 K": 0.274, "600 K": 0.276}, "vibrational_entropy_at_300_k_j_per_k_and_mole_of_atoms": 41.8, "zero_point_energy_mev_per_atom": 25.8}, "vibrations": {"method": "Our sums over the same harmonic r²SCAN+rVV10 modes and Allen–Feldman diffusivities of our DFT code, with the cells pooled. A participation ratio is 1 where all atoms share a mode's energy equally.", "known_error": "They weren't checked against measurements. In four cells of various glasses, VASP's wavenumbers agreed within about 5 cm⁻¹ (root mean square). So small a cell describes the lowest band poorly, and overstates a localised mode's participation ratio.", "columns": ["per cent of the modes", "their mean diffusivity in mm²/s", "per cent of the conductivity at 300 K", "their mean participation ratio at Γ", "per cent of the infrared intensity at Γ, by the Born charges of cell 2"], "by_wavenumber_per_cm": {"0 to 20": [2.1, 0.545, 9.6, 0.38, 0.2], "20 to 40": [8.6, 0.318, 23.0, 0.43, 2.0], "40 to 60": [11.7, 0.223, 21.7, 0.44, 2.6], "60 to 80": [10.8, 0.177, 15.9, 0.42, 3.3], "80 to 100": [8.6, 0.124, 8.8, 0.36, 3.3], "100 to 120": [6.8, 0.087, 4.9, 0.27, 6.6], "120 to 140": [7.2, 0.067, 4.0, 0.22, 6.3], "140 to 160": [10.2, 0.052, 4.3, 0.23, 10.2], "160 to 180": [7.8, 0.031, 1.9, 0.15, 2.7], "180 to 200": [3.9, 0.018, 0.5, 0.07, 2.8], "200 to 220": [2.5, 0.017, 0.3, 0.05, 2.2], "220 to 240": [2.4, 0.029, 0.5, 0.06, 10.9], "240 to 260": [2.4, 0.038, 0.7, 0.08, 9.4], "260 to 280": [3.6, 0.043, 1.1, 0.08, 15.4], "280 to 300": [4.2, 0.042, 1.3, 0.1, 8.7], "300 to 320": [4.2, 0.038, 1.1, 0.08, 9.0], "320 to 340": [2.4, 0.017, 0.3, 0.06, 3.8], "340 to 360": [0.6, 0.013, 0.0, 0.04, 0.6], "360 to 380": [0.1, 0.001, 0.0, 0.02, 0.0]}}, "run_times": ["r²SCAN+rVV10 relaxation, perturbation theory and Allen–Feldman sums in our DFT code, 5 runs (100 atoms): 717 to 824 s each on 16 vCPUs (AMD EPYC).", "r²SCAN+rVV10 relaxation, perturbation theory with a field and Allen–Feldman sums in our DFT code, 2 runs (100 atoms): 839 to 865 s each on 16 vCPUs (AMD EPYC)."]}